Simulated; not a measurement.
{"formula": "Li2Mg2(SO4)3", "space_group": "Pbcn", "property": "point defect", "of": {"defect": "Li on Mg's site"}, "method": {"name": "r²SCAN supercell at one k-point, searched from several starting structures in PBEsol, relaxed in VASP, given its energies by single points in our DFT code, corrected for its size, and set against HSE06's band edges", "program": "VASP 6.6.1 for the supercells' structures, with our DFT code for their energies, our DFT code for the band edges and the permittivity, and pydefect 0.10.1 for the correction", "known_error": "This sort of defect wasn't checked systematically, but donors' levels deeper than 0.1 eV were 0.4 eV from measured ones on average, and anion vacancies' 0.6 eV, and localised holes were up to 0.8 eV too deep; formation energies were 0.5 eV off for Schottky and Frenkel pairs, nearly all in halides, and a like calculation of neutral oxygen vacancies was 0.8 eV off. All those tests but the oxygen vacancies' had VASP's energies for the supercells, and not our DFT code's. The cells weren't relaxed again in our DFT code, which would usually change the energies only slightly. A capture's relaxation and emission peak are more sensitive to that."}, "notes": ["Charges from +1 to −1 were calculated, in a supercell of 76 atoms whose images lie 8.6 Å apart. There, at one mean-value k-point, away from Γ, VASP relaxed nine defect structures with PBEsol, and then, with r²SCAN, the best at each charge that the defect held. A relaxation stops, often at its first step in the second functional, once it is predicted to gain under 4 meV more in the first or 8 meV in the second, and that gain is counted. One that runs out of steps may have up to 50 meV left. The size correction (after Kumagai and Oba) uses a static permittivity of 5.2 to 5.5 by axis.", "The remaining notes are on the crystal's structure and ground state.", "The gap in r²SCAN is typically 20 to 30% too narrow, by our tests."], "caution": "Some of these results are doubtful; see the notes after them.", "values": {"host_band_gap_eV": 7.77, "stable_charges": [0, -1], "further_charges_may_be_stable": true, "transition_levels": [{"charges": "0/-1", "above_valence_band_eV": 2.08, "below_conduction_band_eV": 5.69, "kind": "hole localised at the defect"}], "formation_energy_with_fermi_level_at_valence_band_top_eV": {"0": 0.89, "-1": 2.97}, "formation_energy_with_fermi_level_in_mid_gap_eV": -0.92, "growth_for_these_energies": {"favours_the_defect": "most", "chemical_potentials_from_elements_at_0_K_eV": {"Li": -4.02, "Mg": -6.52}, "in_equilibrium_with": ["O₂ gas at 1000 K and 1 bar", "solid Li₂SO₄ from the Materials Project", "solid Li₂S₂O₇ from the Materials Project"]}, "opposite_growth": {"chemical_potentials_from_elements_at_0_K_eV": {"Li": -2.67, "Mg": -3.68}, "in_equilibrium_with": ["elemental S", "solid MgSO₄ from the Materials Project", "solid MgO from the Materials Project"], "adds_to_formation_energy_eV": 1.49}, "unpaired_electrons": {"0": 1, "-1": 0}, "capture_of_a_carrier": {"charge_before": 0, "captures": "electron", "zero_phonon_line_eV": 5.69, "relaxation_energy_eV": 1.66, "mean_phonon_energy_meV": 94, "huang_rhys_factor": 17.7, "classical_barrier_to_nonradiative_capture_eV": 2.44, "emission_peak_if_radiative_eV": 4.03, "emission_width_at_300_K_eV": 0.95}}, "structure": {"cell": {"a": 12.143, "b": 8.56, "c": 8.707}, "sites": [["Li", "8d", 0.1808, 0.2146, 0.2233], ["Mg", "8d", 0.1106, 0.2542, 0.5417], ["S", "4c", 0, 0.4528, 0.25], ["S", "8d", 0.1484, 0.1049, 0.8953], ["O", "8d", 0.0353, 0.1483, 0.9305], ["O", "8d", 0.0629, 0.4535, 0.6412], ["O", "8d", 0.0786, 0.3491, 0.332], ["O", "8d", 0.16, 0.0672, 0.3925], ["O", "8d", 0.1819, 0.1671, 0.7432], ["O", "8d", 0.2226, 0.1697, 0.015]], "relaxed_in": "r²SCAN", "starting_structure": "a measured one from the Crystallography Open Database"}, "ground_state": {"method": "r²SCAN", "program": "our DFT code", "energy_above_hull_meV_per_atom": 0, "magnetic_order": "none"}, "notes_on_the_results": {"notes": ["Aligned by the mean electrostatic potential, HSE06's valence-band top lies 0.87 eV below r²SCAN's, and its conduction-band bottom 0.40 eV above r²SCAN's, whose gap is 6.50 eV with the supercell's settings. Unless it is said below, a deep level stays put while those edges move, so its depth changes by that edge's shift.", "The formation energies and levels are from single points in our DFT code with r²SCAN, at the same k-point, on the structures that VASP relaxed: the perfect cell's and the defect's at charges of +1, 0 and −1, and also as the trapped hole distorts it. The elements' energies are our DFT code's too, as the chemical potentials are. The structures, the spins, the orbitals that decide which states count and the relaxation that follows a capture are VASP's. So are r²SCAN's own gap and band edges above, and the energy by which the perfect crystal traps a carrier, which therefore compares only roughly with the energies here.", "At the level (0/−1) the hole is localised on a single O (one with 1 Li and 1 S neighbours). Its energy is taken from the orbital that it empties, in the distorted cell with that orbital filled, since r²SCAN would spread it out, and moves with the valence-band top from r²SCAN to HSE06. It isn't known whether the defect can turn positive, since no starting structure put a second hole into the first one's distortion.", "At a charge of −1, it has 6 O at 1.96 to 2.33 Å, where Mg had 6 O at 2.00 to 2.15 Å. At a charge of 0 the defect has the localised hole. 69% of its orbital is on one O, with 22% on another O nearby. The first O's bond to S, of 1.44 Å, lengthens by 0.08 Å, and its bond to Li, of 1.96 Å, lengthens by 0.37 Å. The O moves 0.20 Å relative to those neighbours.", "At a charge of 0 the defect can capture an electron from the conduction-band bottom, which frees 5.69 eV. The atoms then move, by 2.1 amu^½ Å in mass-weighted distance, and give 1.66 eV to phonons, so the emission peaks at 4.03 eV. Of that relaxation, 0.46 eV is the correction for the cell's size, mostly for the ions' polarisation beyond it. The motion and its forces are only those within the cell. By the forces that set off that motion, the phonons' mean energy is 94 meV, and so the Huang–Rhys factor is 18. That makes the band 0.93 eV wide at half its height in the cold, and 0.95 eV at 300 K. The two states' parabolas cross 2.4 eV up, which is the classical barrier to capture without light. Any error in HSE06's gap passes into these energies. Stiff modes rule the phonons' mean energy, so the Huang–Rhys factor is a lower bound. The electron is taken from its band's edge, though by this method it first traps itself in this crystal, by 1.67 eV, which would lower the zero-phonon line by as much. In our tests in GaN, this method's emission peaks were 0.15 to 0.9 eV too low.", "By this method a hole also traps itself in the perfect crystal, by 1.05 eV, so no more than the rest of its depth binds it to the defect.", "O₂ is taken as no richer than at 1000 K and 1 bar, and all else is at 0 K. With the Fermi level less than 4.80 eV below the conduction-band bottom its energy is below zero, so it would form until it had pushed the Fermi level back.", "Only the nearest neighbours are listed, so longer bonds may be left out. HSE06 often makes so wide a gap too narrow, by a few tenths of an eV or, in the widest, by over 2 eV, so levels may lie further from one edge or both than is given, and one just inside the true gap may be missed. The edges' error also passes into the formation energies of charged states, and of those with a shallow or localised carrier."]}, "run_times": {"this_property": ["Our DFT code, r²SCAN single point (76 atoms, 18 k-points): 9 s on 16 vCPUs (AMD EPYC).", "Our DFT code, HSE06 single point (76 atoms, 8 k-points): 5.8 min on 32 vCPUs (Intel Xeon).", "Our DFT code, r²SCAN single point with band energies (76 atoms, 24 k-points, bands at 4 k-points): 12 s on 16 vCPUs (AMD EPYC).", "Our DFT code, r²SCAN DFPT Γ-point phonons, permittivity and Born charges with their ground state (76 atoms, 18 k-points, further k-points of its own for the field's response): 9.7 min on 16 vCPUs (Intel Xeon).", "pydefect, finite-size charge corrections, 20 runs: 2 to 4 s each on 4 vCPUs, summing to 56 s.", "Our DFT code, r²SCAN single point, 5 runs (76 atoms, 1 k-point): from 14 s to 2.0 min (spin-polarised) on 4 vCPUs (Intel Xeon), summing to 4.5 min.", "Our DFT code, r²SCAN single point with band energies (76 atoms, 24 k-points, bands at 11 k-points): 5.5 min on 4 vCPUs (Intel Xeon).", "Its runs, timed or not, include those on the perfect crystal, and any on an element, but not those behind its hull of competing phases."]}}